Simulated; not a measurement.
{"material": "amorphous Hf₆₄La₃₆ oxide", "nominal_atomic_percent": {"Hf": 22.7, "La": 12.77, "O": 64.54}, "how_its_cells_were_made": "The learned potential PET-MAD-S 1.6 cooled 6 melts of about 100 atoms (starting temperature 4300 to 4500 K) at 96 to 99 K/ps, with its pressure corrected to DFT's, to 45% of their starting temperature, and then to 300 K in a few ps. VASP, in r²SCAN+rVV10 without spin, then relaxed each glass's atoms and volume at 0 K. Springs kept the hot anions from pairing. So fast a quench leaves more disorder than a real glass has, and the composition may really crystallise or unmix.", "cell": "Number 3 of 6. One cell's values scatter about the glass's.", "atoms_in_the_cell": {"Hf": 23, "La": 14, "O": 67}, "structure": {"method": "A learned potential's quench, last relaxed in r²SCAN+rVV10 by our DFT code.", "cubic_cell_side_angstrom": 11.431, "positions_angstrom": {"Hf": [[5.22, 10.78, 10.92], [3.84, 6.42, 5.64], [2.32, 3.62, 6.41], [9.46, 1.49, 1.28], [10.93, 9.9, 1.45], [3.21, 4.52, 10.33], [7.26, 8.46, 10.14], [3.23, 8.17, 2.46], [3.29, 3.45, 2.67], [0.69, 6.48, 0.17], [3.67, 7.71, 10.66], [0.42, 1.68, 3.74], [8.78, 5.46, 7.57], [0.85, 5.65, 4.1], [6.26, 1.75, 2.49], [0.44, 3.59, 1.08], [6.9, 7.78, 5.45], [5.81, 5.42, 3.08], [9.26, 6.07, 10.61], [5.78, 3.63, 6.13], [1.52, 10.63, 9.71], [9.83, 11.34, 9.59], [0.94, 9.08, 4.57]], "La": [[6.93, 2.86, 10.13], [8.87, 3.48, 4.32], [0.38, 0.22, 6.75], [9.59, 8.87, 7.33], [8.93, 11.0, 4.29], [3.97, 1.56, 8.49], [6.25, 9.49, 2.32], [9.4, 6.91, 2.67], [7.25, 0.29, 7.58], [3.86, 9.32, 7.51], [4.2, 0.22, 4.86], [11.22, 3.21, 9.02], [1.17, 6.98, 8.02], [2.75, 11.42, 1.57]], "O": [[2.48, 8.87, 9.46], [1.59, 2.1, 1.99], [4.07, 1.65, 3.02], [4.17, 9.21, 0.66], [3.31, 0.05, 10.54], [4.62, 5.98, 10.57], [2.38, 3.73, 8.53], [8.0, 7.25, 0.17], [0.9, 4.43, 10.72], [5.31, 8.82, 9.63], [2.49, 7.37, 4.16], [4.61, 3.12, 10.11], [6.34, 11.41, 3.71], [0.19, 0.85, 9.27], [8.25, 7.07, 8.89], [10.93, 6.86, 9.94], [0.76, 2.51, 6.89], [10.44, 5.1, 4.22], [1.62, 3.44, 4.27], [8.54, 6.94, 6.23], [4.19, 4.7, 6.69], [10.29, 5.32, 0.7], [7.76, 5.13, 2.92], [4.93, 8.21, 5.64], [10.6, 2.47, 11.38], [7.65, 9.56, 6.1], [8.29, 1.51, 3.02], [6.14, 2.47, 7.69], [5.33, 3.71, 2.07], [7.79, 4.15, 6.47], [2.38, 7.41, 0.83], [9.27, 9.47, 2.58], [10.53, 2.89, 2.51], [2.82, 3.96, 0.8], [5.93, 5.82, 5.15], [10.82, 0.28, 2.55], [1.66, 8.96, 6.41], [9.69, 11.14, 0.2], [10.71, 9.86, 5.34], [3.82, 2.3, 6.08], [0.96, 10.65, 0.2], [2.16, 6.4, 10.03], [11.24, 9.75, 8.91], [1.58, 0.18, 4.51], [8.32, 9.85, 9.2], [3.4, 7.05, 7.5], [3.82, 4.98, 3.88], [11.32, 7.47, 4.14], [8.7, 4.5, 9.48], [7.35, 7.87, 3.62], [6.91, 9.8, 0.13], [1.0, 5.37, 2.1], [9.57, 11.26, 7.41], [5.98, 0.55, 9.59], [3.94, 9.9, 3.2], [10.33, 1.5, 5.0], [10.98, 7.94, 1.01], [4.98, 7.15, 2.43], [1.78, 5.57, 5.96], [7.55, 2.08, 0.77], [1.34, 9.49, 2.58], [2.41, 11.25, 7.95], [5.09, 11.24, 6.95], [5.34, 0.35, 1.18], [6.33, 2.82, 4.41], [8.7, 1.49, 9.3], [10.68, 5.24, 7.58]]}}, "density": {"method": "The volume that VASP's r²SCAN+rVV10 gave after the learned potential's quench.", "known_error": "It was 4% from the measured density (root mean square) in 45 oxide glasses and dense films.", "g_per_cm3": 7.92}, "thermal_conductivity": {"method": "Calculated by the harmonic theory of Allen and Feldman, in r²SCAN+rVV10 without spin, by our plane-wave PAW DFT code. That relaxed the cell's atoms again at its volume, to 0.003 eV/Å, and found its force constants by perturbation theory, at 500 eV and Γ. They were interpolated to 4×4×4 wavevectors, with the long-ranged forces of the Born charges. A mode's diffusivity sums its couplings to the others by the heat flux, and we gave that sum's delta function a Gaussian's standard deviation of 0.94 meV, which is four spacings of the lower half of the modes. The modes have Bose–Einstein statistics, and the structure is frozen at every temperature. Anharmonicity, the long free paths of sound waves, any electrons' heat and a film's interfaces are left out.", "known_error": "It usually reads low, and it failed its check on films. For about 55 bulk oxide glasses at room temperature, it gave a median 0.8 of the measured value, and 0.65 to 1.1 for eight in ten. About a quarter of those were measured as diffusivities, which we multiplied by our own heat capacities. For 19 oxide and nitride films the median was 0.8 too, but that range was 0.5 to 1.6, and it predicted the changes between one laboratory's films no better than assuming none. In–Zn and In–Ga–Zn oxides read 0.45 to 0.75, and no oxide of Hf or Zr could be checked. Other temperatures are nearly unchecked, and the cold values can be much lower still, as Si₃N₄'s was at 100 K.", "at_300_k_w_per_m_k": 0.751, "along_x_y_and_z_at_300_k_w_per_m_k": [0.773, 0.737, 0.742], "by_temperature_w_per_m_k": {"100 K": 0.394, "150 K": 0.534, "200 K": 0.633, "250 K": 0.703, "300 K": 0.751, "400 K": 0.809, "500 K": 0.841, "600 K": 0.859}}, "dielectric_response": {"method": "Perturbation theory in r²SCAN+rVV10 by our DFT code, on a shifted 2×2×2 mesh, with the ions' part from the harmonic modes at Γ. One soft mode can dominate that part in a cell.", "known_error": "These weren't themselves checked against measurements. In 356 oxide cells both constants were a median 2% above those of a method in VASP, whose static constant erred by about 25% against measured oxides. That one was 1.6 to 1.8 times too high for five of nine films with much La or Zr, and only 0.4 to 0.6 of the four highest measured constants, those of Nb₂O₅, SrTa₂O₆, LaLuO₃ and a bismuth borate.", "electronic_dielectric_constant": 4.18, "static_dielectric_constant": 18.6, "mean_born_charges_e": {"Hf": 4.73, "La": 4.2, "O": -2.5}}, "run_times": ["r²SCAN+rVV10 relaxation, perturbation theory with a field and Allen–Feldman sums in our DFT code (104 atoms): 1,005 s on 16 vCPUs (AMD EPYC)."]}